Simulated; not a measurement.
{"title": "A matched pair for the selective deposition of HfO₂: HfCl₄, with HCOOH as the inhibitor, on Ru(0001) and on HfO₂", "precursor": "HfCl₄ [hafnium tetrachloride]", "inhibitor": "HCOOH [formic acid]", "co-reactant": "H₂O [water]", "series": ["Selective deposition: HfCl₄ [hafnium tetrachloride], after each inhibitor, on two surfaces. The first is bare Ru(0001), and the second is amorphous HfO₂ with 6.7 OH per nm²"], "method": "Plane-wave PAW DFT, on periodic slabs. Learned potentials quenched any glass and proposed the poses and paths, and r²SCAN+rVV10 refined the lowest, so it gives the structures, bond lengths and charges. The other functionals' energies are single points on those structures, with hybrids only where the slab has a gap. A lower pose or path may exist, and only a few sorts of first reaction were searched. On a layer those were up to three sorts at what is left of the surface, and one attack on the inhibitor.", "known_errors": "Such calculations failed our test of whether they predict a measured selectivity. A kinetic rule, which we fixed beforehand, turned their energies into a call of growth on one surface, on the other, or with no selectivity. It was right for 22 of 50 published cases (44%), where always saying “no selectivity” is right for 25. Of the 25 selective cases it got 6 and had 3 backwards, and it called 9 of the other 25 selective. Where all the functionals agreed it was right for 19 of 38. On 24 further cases it got 11, as does that same guess. This tests the slabs, the energies and that rule together, and says nothing of any one energy's accuracy. The simpler comparisons of rates that are given here weren't tested themselves, and neither they nor the methods' agreement should be read as a forecast of whether or where a film grows. Each surface is one small, ideal patch, which is taken to stay as it is. A rate is that of the most reactive site that was found, however scarce, so a face with few such sites can seem as reactive as one with many. Steps, grain boundaries, dirt, later reactions, the precursor's decomposition in the gas and the growth of nuclei are left out, so a ratio of first steps' rates isn't a film's selectivity. This method's transition states missed our check against measurements: r²SCAN+rVV10 put 18 of 19, mostly of small molecules on silicon and metals, lower against the gas than experiments do, and was off by 0.38 eV on average (76% of their mean size, or 3.7 decades in a rate at 250 °C), and rev-vdW-DF2 by 0.30 eV (59%). A second check judged r²SCAN+rVV10's mean errors by pass marks that we fixed beforehand. Its measurements are mostly of small molecules, and its desorptions mostly of weakly bound ones, near 200 K. The 55 free-energy barriers to desorption from metals were 22% off, mostly too high, which passes, but is no better than guessing one value for all (rev-vdW-DF2 was 30% off, mostly too low, and misses). Without Au and Ag r²SCAN+rVV10's error is 32%, which would miss. The 31 on bare oxides and graphite were 18% off, which passes (rev-vdW-DF2 was 29% off, and misses). The 20 prefactors of desorption were 1.5 decades off, mostly too high, which only just passes, but is no better than guessing one value for all. The 16 free-energy barriers to a first reaction on metals were 26% off, mostly too low, which misses (rev-vdW-DF2 was 26% off, mostly too low, and misses). The 14 free-energy barriers to a layer's decomposition on metals were 51% off, mostly too high, which misses, and is no better than guessing one value for all (rev-vdW-DF2 was 50% off, and misses). The worst was four times too high, in a perfect layer that left its fragments no free site, and 3 more layers gave no value. The 10 chances that a precursor reacts at a collision were 4.2 decades off, too high in 8, which misses, and is no better than guessing one value for all (rev-vdW-DF2 was 4.0 decades off, too high in 8, and misses). About half of those references are our estimates from the dose that saturates a face, whereas the calculation is for its best site. The 12 chances that H₂ or CH₄ reacts at a collision with a metal were 1.6 decades off, too high in 12, which passes (rev-vdW-DF2 was 1.0 decades off, too high in 10, and passes). The 43 full layers' densities were 27% off, which misses. On metals the outcome was right for 42 of 43 molecules that react on heating, and 18 of 27 that leave whole, which misses. Another 5 of its slowest cases hadn't ended. No rate was checked for a precursor of Mo, Ru or Hf, on a native oxide, or for any precursor on a layer.", "definitions": "Energies are electronic ones, in eV, with no zero-point term. A binding energy, a top and a reaction energy count from the surface and the molecule apart, and are negative where they lie lower. A reaction's top is its highest saddle, or what stands in for one, and its products may lie higher still. Its barrier is that top above the whole molecule's bound state, as it's given. No barrier was searched between that state and the gas or a path's start, so the desorption barrier is taken as the binding's size. A reaction's values are those of the site where its path was followed, and its product may lie lower at another. A table of the fastest reaction's rates takes each method's own fastest at each temperature. But on a layer each reaction's way in from the gas was followed too, and gives the top where it's the harder step. A layer's loss counts from the intact layer, with any co-reactant apart. It's that of one of the better-held molecules, so a weaker one may go sooner, and the last ones later. A method that has no value for it is given r²SCAN+rVV10's in the fates. Those and the uptakes are a freshly dosed layer's, before any co-reactant. A star marks what is bound to the surface, and ·H a molecule or ligand that has taken up a hydrogen.", "rates": {"about": "Rates are by transition-state theory, from each named method's energies on r²SCAN+rVV10's structures, with a value for each temperature. The spread is the range of the methods' logarithms. rev-vdW-DF2 and optB88-vdW are close kin, so their agreement shows little. Gases are ideal, with their translation, rigid rotation, symmetry number and spin. Calculated vibrations are r²SCAN+rVV10's harmonic ones, of the whole molecule and of the surface's light atoms that it engages. A small imaginary one counts as real, and any under 50 cm⁻¹ is raised to that. Vibrations from the clean face are r²SCAN+rVV10's harmonic ones for the same sort of state without the inhibitor, so they leave out any entropy that crowding takes. Estimated vibrations come from a rule of ours, which turns a gas's rigid motions into soft vibrations and is fitted to calculated ones, so their prefactors are only typical ones. On 919 calculated states, most of them outside that fit, it misses the free energy's thermal part by 12% on average (about 13-fold in a rate at 280 °C), and by far more with bulky ligands, so it's shifted to match a like calculated state where there is one. Every site is taken to cover 0.2 nm², to match the calculated one, to ignore its neighbours and to trap each molecule that strikes it while it's empty. Desorption follows from that by detailed balance. “At once” marks a constant over kT/h, about 10¹³ s⁻¹, where this theory fails and no spread is given. A reaction's rate is how fast an unreacted site is converted for good, if that were its only reaction. A product can fall back until its by-product leaves, or until a further step uses it up, which is assumed to take a second. Only the time that a site spends unreacted is counted, so a rate can exceed that step's. A reaction with no barrier, whose product lies below the bound molecule, is taken straight from the gas, with no wait as that molecule, so its rate is an upper limit. A layer's group that leaves as a molecule counts as lost only once it's in the gas. An H atom that splits off an arriving molecule on a metal is assumed not to return. The rate includes the wait for a molecule, so it can't exceed the collisions, and methods that all reach that limit may still differ on the barrier. Tunnelling, other conformers and a weakly bound molecule's free gliding are left out, so the spread isn't the whole error. These are single steps on an ideal face, and not rates of growth.", "celsius": [150, 250, 350], "pressures_Pa": {"precursor": 10, "inhibitor": 100, "co-reactant": 100}}, "surfaces": {"Ru(0001)": {"is": "bare Ru(0001)", "work_function_eV": {"r²SCAN+rVV10": 5.15}}, "HfO₂": {"is": "amorphous HfO₂ with 6.7 OH per nm²", "note": "This is one patch of 1.2 nm² of one glass, whose sites differ from each other and from other patches'.", "slab's_band_edges_from_the_vacuum_eV": {"r²SCAN+rVV10": {"highest_filled": -5.69, "lowest_empty": -1.4}, "HSE06-D3(BJ)": {"highest_filled": -6.39, "lowest_empty": -1.07}}}}, "precursor_on_the_clean_surfaces": {"Ru(0001)": {"cell": "1.01 nm², 64 atoms before the gas, 3×3 k-points and 510 eV", "whole_molecule": {"held_by": "4 bonds between its Hf and the face's Ru and 3 bonds between its Cl and the face's Ru", "shortest_distances_Å": {"its Hf to the face's Ru": 2.54, "its Cl to the face's Ru": 2.45}, "its_most_stretched_bond": "Hf–Cl, by 10%", "bader_charge_of_the_bound_molecule_e": -0.32, "binding_energy_eV": {"r²SCAN+rVV10": -2.91, "rev-vdW-DF2": -2.4, "optB88-vdW": -2.38, "spread": "0.53 eV (18%)"}, "vibrations": "calculated", "desorption": {"log10_prefactor_per_second_at_250_C": 17.1, "log10_rate_constant_per_second": {"r²SCAN+rVV10": [-16.3, -9.9], "rev-vdW-DF2": [-10.2, -5.0, -1.4], "optB88-vdW": [-9.9, -4.7, -1.2]}}}, "fastest_reaction_by_r²SCAN+rVV10_at_250_C": {"equation": "HfCl₄ → HfCl₃* + Cl*", "doubts": ["Some of these results are doubtful; see the notes after them."], "sort": "scission of its Hf–Cl bond", "lengths_at_its_top_Å": {"Hf–Cl, parting": 4.21}, "bader_charge_of_the_gas's_atoms_at_its_end_e": -0.28, "reaction_energy_eV": {"r²SCAN+rVV10": -2.92, "rev-vdW-DF2": -2.41, "optB88-vdW": -2.32, "spread": "0.60 eV (21%)"}, "vibrations": "calculated", "log10_prefactor_per_second_at_250_C": 12.7, "notes_on_the_results": {"doubts": ["By r²SCAN+rVV10 at 250 °C its product mostly falls back, so its rate rests on the assumed further step, and would be higher if that is quicker, as when its parts move apart on the metal or one of them desorbs.", "Its saddle is very loose, or another motion's."]}}}, "HfO₂": {"cell": "1.19 nm², 105 atoms before the gas, 1×1 k-points and 540 eV", "whole_molecule": {"held_by": "2 bonds between its Hf and the face's O, 1 bond between its Cl and the face's Hf and 2 hydrogen bonds between its Cl and the face's H", "shortest_distances_Å": {"its Hf to the face's O": 2.13, "its Cl to the face's Hf": 2.75, "its Cl to the face's H": 2.24}, "its_most_stretched_bond": "Hf–Cl, by 9%", "bader_charge_of_the_bound_molecule_e": -0.12, "binding_energy_eV": {"r²SCAN+rVV10": -2.85, "rev-vdW-DF2": -2.36, "optB88-vdW": -2.59, "HSE06-D3(BJ)": -3.03, "ωB97M-V": -3.01, "spread": "0.67 eV (24%)"}, "vibrations": "calculated", "desorption": {"log10_prefactor_per_second_at_250_C": 17.6, "log10_rate_constant_per_second": {"r²SCAN+rVV10": [-15.0, -8.7, -4.5], "rev-vdW-DF2": [-9.2, -4.1, -0.6], "optB88-vdW": [-11.9, -6.3, -2.5], "HSE06-D3(BJ)": [-17.2, -10.5, -6.0], "ωB97M-V": [-16.9, -10.3, -5.9], "spread": [8.0, 6.4, 5.4]}}}, "fastest_reaction_by_r²SCAN+rVV10_at_250_C": {"equation": "O–H* + HfCl₄ → O–HfCl₃* + HCl", "sort": "exchange of its Cl with the face's O–H", "lengths_at_its_top_Å": {"O–H, parting": 1.39, "H–Cl, forming": 1.43, "Hf–O, forming": 1.88}, "reaction_energy_with_the_by_product_in_the_gas_eV": {"r²SCAN+rVV10": -1.53, "rev-vdW-DF2": -1.23, "optB88-vdW": -1.38, "HSE06-D3(BJ)": -1.68, "ωB97M-V": -1.65, "spread": "0.45 eV (29%)"}, "desorption_barrier_of_the_by_product_eV": {"r²SCAN+rVV10": 0.39, "rev-vdW-DF2": 0.37, "optB88-vdW": 0.41, "HSE06-D3(BJ)": 0.42, "ωB97M-V": 0.34, "spread": "0.08 eV (21%)"}, "vibrations": "calculated", "log10_prefactor_per_second_at_250_C": 12.5}, "other_reactions": [{"equation": "HfCl₄ → HfCl₃* + Cl*", "r²SCAN+rVV10": {"reaction_energy_eV": -2.65}, "notes_on_the_results": {"doubts": ["At 250 °C its product mostly falls back."]}}]}}, "inhibitor_on_the_clean_surfaces": {"Ru(0001)": {"cell": "1.01 nm², 64 atoms before the gas, 3×3 k-points and 540 eV", "whole_molecule": {"held_by": "1 bond between its O and the face's Ru", "shortest_distances_Å": {"its O to the face's Ru": 2.16}, "its_most_stretched_bond": "O–H, by 4%", "bader_charge_of_the_bound_molecule_e": -0.06, "binding_energy_eV": {"r²SCAN+rVV10": -1.01, "rev-vdW-DF2": -0.82, "optB88-vdW": -0.84, "spread": "0.19 eV (19%)"}, "vibrations": "calculated", "desorption": {"log10_prefactor_per_second_at_250_C": 16.7, "log10_rate_constant_per_second": {"r²SCAN+rVV10": [5.4, 7.6, 9.0], "rev-vdW-DF2": [7.6, 9.3, 10.5], "optB88-vdW": [7.4, 9.2, 10.4], "spread": [2.2, 1.7, 1.5]}}}, "fastest_reaction_by_r²SCAN+rVV10_at_250_C": {"equation": "HCOOH → O₂CH* + H*, by O–H scission", "sort": "scission of its O–H bond", "lengths_at_its_top_Å": {"O–H, parting": 1.43}, "bader_charge_of_the_gas's_atoms_at_its_end_e": -0.89, "reaction_energy_eV": {"r²SCAN+rVV10": -2.14, "rev-vdW-DF2": -1.81, "optB88-vdW": -1.82, "spread": "0.33 eV (15%)"}, "vibrations": "calculated and estimated", "log10_prefactor_per_second_at_250_C": 13.4}, "other_reactions": [{"equation": "HCOOH → CHO₂* + H*, by C–H scission", "doubts": ["Some of these results are doubtful; see the notes after them."], "r²SCAN+rVV10": {"reaction_energy_eV": -1.74}, "notes_on_the_results": {"doubts": ["Another proposed path, which might be lower, came to nothing in DFT.", "Its saddle is very loose, or another motion's.", "Its reaction energy is that of a lower form of the product, to which no way was calculated."]}}]}, "HfO₂": {"cell": "1.19 nm², 105 atoms before the gas, 1×1 k-points and 540 eV", "whole_molecule": {"held_by": "1 bond between its O and the face's Hf and 1 hydrogen bond between its H and the face's O", "shortest_distances_Å": {"its O to the face's Hf": 2.35, "its H to the face's O": 1.43}, "its_most_stretched_bond": "O–H, by 9%", "bader_charge_of_the_bound_molecule_e": -0.05, "binding_energy_eV": {"r²SCAN+rVV10": -1.24, "rev-vdW-DF2": -1.07, "optB88-vdW": -1.17, "HSE06-D3(BJ)": -1.19, "ωB97M-V": -1.19, "spread": "0.17 eV (14%)"}, "vibrations": "calculated", "desorption": {"log10_prefactor_per_second_at_250_C": 17.3, "log10_rate_constant_per_second": {"r²SCAN+rVV10": [3.1, 5.8, 7.6], "rev-vdW-DF2": [5.2, 7.5, 9.1], "optB88-vdW": [3.9, 6.5, 8.2], "HSE06-D3(BJ)": [3.7, 6.3, 8.1], "ωB97M-V": [3.7, 6.3, 8.1], "spread": [2.1, 1.7, 1.5]}}}, "fastest_reaction_by_r²SCAN+rVV10_at_250_C": {"equation": "OH* + HCOOH → O₂CH* + H₂O", "doubts": ["Some of these results are doubtful; see the notes after them."], "sort": "condensation of its O–H with the face's O–H group", "desorption_barrier_of_the_by_product_eV": {"r²SCAN+rVV10": 1.18, "rev-vdW-DF2": 1.02, "optB88-vdW": 1.11, "HSE06-D3(BJ)": 1.05, "ωB97M-V": 1.17, "spread": "0.16 eV (14%)"}, "vibrations": "calculated", "notes_on_the_results": {"doubts": ["No barrier was found on the path to its product, so its rate is an upper limit."]}}, "other_reactions": [{"equation": "HCOOH → O₂CH* + H*, by O–H scission", "doubts": ["Some of these results are doubtful; see the notes after them."], "r²SCAN+rVV10": {"reaction_energy_eV": -1.55}, "notes_on_the_results": {"doubts": ["At 250 °C its product mostly falls back.", "Its saddle is very loose, or another motion's."]}}]}}, "inhibitor_layers": {"Ru(0001)": {"form": "a layer of CHO₂ from HCOOH, held by O–Ru bonds (HCOOH → CHO₂* + ½ H₂)", "height_Å": 3.7, "bonds_to_the_face": {"O–Ru": {"for_each_molecule": 2.0, "mean_Å": 2.08}}, "share_of_the_face_hidden_from_above": 0.96, "widest_opening_from_above_Å": 1.5, "widest_opening_with_one_missing_Å": 2.2, "energy_of_adding_the_first_eV": {"r²SCAN+rVV10": -1.51, "rev-vdW-DF2": -1.3, "optB88-vdW": -1.38, "spread": "0.21 eV (14%)"}, "loss_by_heat": {"equation": "CHO₂* → H* + CO₂", "doubts": ["Some of these results are doubtful; see the notes after them."], "reaction_energy_with_the_by_product_in_the_gas_eV": {"rev-vdW-DF2": 0.89, "optB88-vdW": 0.99}, "vibrations": "calculated", "log10_rate_per_molecule_per_second": {"rev-vdW-DF2": [3.7, 6.8], "optB88-vdW": [1.8, 3.9]}, "notes_on_the_results": {"doubts": ["A stretch of its way has no located saddle, and a higher one may lie there."]}}}, "HfO₂": {"form": "a layer of CHO₂ from HCOOH, held by O–Hf bonds, in place of some of the face's OH (HCOOH + OH* → CHO₂* + H₂O)", "molecules_in_the_cell": 8, "molecules_per_nm2": 6.7, "height_Å": 1.1, "bonds_to_the_face": {"O–Hf": {"for_each_molecule": 2.4, "mean_Å": 2.27}, "C–Hf": {"for_each_molecule": 0.1, "mean_Å": 2.68}}, "share_of_the_face_hidden_from_above": 0.8, "widest_opening_from_above_Å": 2.9, "widest_opening_with_one_missing_Å": 3.1, "energy_of_adding_the_first_eV": {"r²SCAN+rVV10": -0.68, "rev-vdW-DF2": -0.56, "optB88-vdW": -0.63, "HSE06-D3(BJ)": -0.63, "ωB97M-V": -0.67, "spread": "0.12 eV (18%)"}, "loss_by_H₂O": {"equation": "CHO₂* + H₂O → HCOOH + OH*", "doubts": ["Where a top has no imaginary vibration, its softest one is taken as the reaction's.", "Some of these results are doubtful; see the notes after them."], "reaction_energy_with_the_by_product_in_the_gas_eV": {"r²SCAN+rVV10": 0.57, "rev-vdW-DF2": 0.41, "optB88-vdW": 0.51, "HSE06-D3(BJ)": 0.4, "ωB97M-V": 0.64, "spread": "0.24 eV (42%)"}, "vibrations": "calculated", "log10_rate_per_molecule_per_second": {"r²SCAN+rVV10": [-4.4, -3.3, -2.6], "rev-vdW-DF2": [-6.5, -5.1, -4.1], "optB88-vdW": [-6.2, -4.8, -3.8], "HSE06-D3(BJ)": [-6.7, -5.2, -4.1], "ωB97M-V": [-4.3, -3.4]}, "notes_on_the_results": {"doubts": ["A stretch of its way has no located saddle, and a higher one may lie there.", "Its top has no imaginary vibration among the atoms that were moved, so it's very flat, or needs more of the face to move.", "The layer is crowded, in that its weakest molecule gains 0.9 eV less than a lone one in r²SCAN+rVV10. Any one molecule's loss can relieve that, so a fast loss may only thin the layer."]}}}}, "precursor_on_a_full_layer": {"Ru(0001)": {"note": "These take the layer as given, though r²SCAN+rVV10 doesn't show it to stay at 150 or 250 or 350 °C.", "cell": "1.57 nm², with 148 atoms in the slab and its layer, 2×2 k-points and a cutoff of 540 eV", "whole_molecule": {"held_by": "bonding of its Hf to an inhibitor's O and bonding of its Cl to the face's Ru", "shortest_distances_Å": {"its Cl to the face's Ru": 2.39, "its Hf to an inhibitor's O": 2.24}, "height_of_its_Hf_above_the_undisturbed_layer's_highest_heavy_atom_Å": 1.3, "bader_charge_of_the_bound_molecule_e": 0.03, "binding_energy_eV": {"r²SCAN+rVV10": -1.16, "rev-vdW-DF2": -0.71, "optB88-vdW": -0.86, "spread": "0.45 eV (39%)"}, "vibrations": "estimated", "desorption": {"log10_prefactor_per_second_at_250_C": 17.6, "log10_rate_constant_per_second": {"r²SCAN+rVV10": [4.5, 7.1, 8.7], "rev-vdW-DF2": [9.9, 11.4, 12.4], "optB88-vdW": [8.1, 9.9, 11.1], "spread": [5.4, 4.3, 3.7]}}}}, "HfO₂": {"cell": "1.19 nm², with 121 atoms in the slab and its layer, 1×1 k-points and a cutoff of 540 eV", "not_searched": ["The layer leaves no site for exchange of its Cl with the face's O–H."], "whole_molecule": {"held_by": "bonding of its Hf to an inhibitor's O", "shortest_distances_Å": {"its Hf to an inhibitor's O": 2.19}, "height_of_its_Hf_above_the_undisturbed_layer's_highest_heavy_atom_Å": 2.2, "bader_charge_of_the_bound_molecule_e": -0.05, "binding_energy_eV": {"r²SCAN+rVV10": -1.28, "rev-vdW-DF2": -1.03, "optB88-vdW": -1.23, "HSE06-D3(BJ)": -1.33, "ωB97M-V": -1.35, "spread": "0.32 eV (25%)"}, "vibrations": "estimated", "desorption": {"log10_prefactor_per_second_at_250_C": 18.6, "log10_rate_constant_per_second": {"r²SCAN+rVV10": [4.7, 7.3, 9.1], "rev-vdW-DF2": [7.6, 9.7, 11.1], "optB88-vdW": [5.2, 7.8, 9.5], "HSE06-D3(BJ)": [4.0, 6.8, 8.7], "ωB97M-V": [3.8, 6.6, 8.5], "spread": [3.8, 3.1, 2.6]}}}, "fastest_reaction_by_r²SCAN+rVV10_at_250_C": {"equation": "[CHO₂]* + HfCl₄ → Cl* + [CHO₂]HfCl₃*, where the inhibitor's group is in square brackets", "doubts": ["Some of these results are doubtful; see the notes after them."], "sort": "an attack at the O that anchors the inhibitor, with a ligand going to the face's Hf", "vibrations": "estimated", "notes_on_the_results": {"doubts": ["A constrained structure stands in for its transition state, so its rate is rough. By r²SCAN+rVV10 at 250 °C its product mostly falls back, so its rate rests on the assumed further step, and would be higher if that is quicker.", "No top was located before its product, and none is given. A constrained structure beyond that product stands in for one in its rates, which would be about the same without it.", "Other bonds changed too, or an inhibitor was pushed up, and the energies include that."]}}}}, "precursor_on_a_layer_with_one_molecule_missing": {"Ru(0001)": {"note": "These take the layer as given, though r²SCAN+rVV10 doesn't show it to stay at 150 or 250 or 350 °C.", "cell": "1.57 nm², with 144 atoms in the slab and its layer, 2×2 k-points and a cutoff of 540 eV", "doubts": ["Some of these results are doubtful; see the notes after them."], "whole_molecule": {"held_by": "bonding of its Hf to an inhibitor's O and bonding of its Cl to the face's Ru", "shortest_distances_Å": {"its Cl to the face's Ru": 2.4, "its Hf to an inhibitor's O": 2.24}, "height_of_its_Hf_above_the_undisturbed_layer's_highest_heavy_atom_Å": 1.1, "bader_charge_of_the_bound_molecule_e": 0.04, "binding_energy_eV": {"r²SCAN+rVV10": -2.11, "rev-vdW-DF2": -1.62, "optB88-vdW": -1.8, "spread": "0.49 eV (23%)"}, "vibrations": "estimated", "desorption": {"log10_prefactor_per_second_at_250_C": 17.6, "log10_rate_constant_per_second": {"r²SCAN+rVV10": [-6.8, -2.1, 1.0], "rev-vdW-DF2": [-1.0, 2.6, 5.0], "optB88-vdW": [-3.1, 0.9, 3.5], "spread": [5.8, 4.7, 4.0]}}}, "fastest_reaction_by_r²SCAN+rVV10_at_250_C": {"equation": "[CHO₂]* + HfCl₄ → Cl* + [CHO₂]HfCl₃*, where the inhibitor's group is in square brackets", "doubts": ["Some of these results are doubtful; see the notes after them."], "sort": "an attack at the O that anchors the inhibitor, with a ligand going to the face's Ru", "lengths_at_its_top_Å": {"Hf–Cl, parting": 3.95, "Hf–O, forming": 2.19}, "vibrations": "estimated", "log10_prefactor_per_second_at_250_C": 13.1, "notes_on_the_results": {"doubts": ["By r²SCAN+rVV10 at 250 °C its product mostly falls back, so its rate rests on the assumed further step, and would be higher if that is quicker."]}}, "notes_on_the_results": {"doubts": ["The search moved inhibitors by up to 2.3 Å across the face, and the energies include that. No barrier to those moves was calculated, so the layer may block more than this shows."]}}, "HfO₂": {"cell": "1.19 nm², with 119 atoms in the slab and its layer, 1×1 k-points and a cutoff of 540 eV", "whole_molecule": {"held_by": "bonding of its Hf to an inhibitor's O", "shortest_distances_Å": {"its Hf to an inhibitor's O": 2.17}, "height_of_its_Hf_above_the_undisturbed_layer's_highest_heavy_atom_Å": 2.1, "bader_charge_of_the_bound_molecule_e": -0.05, "binding_energy_eV": {"r²SCAN+rVV10": -1.33, "rev-vdW-DF2": -1.08, "optB88-vdW": -1.27, "HSE06-D3(BJ)": -1.38, "ωB97M-V": -1.38, "spread": "0.30 eV (23%)"}, "vibrations": "estimated", "desorption": {"log10_prefactor_per_second_at_250_C": 18.2, "log10_rate_constant_per_second": {"r²SCAN+rVV10": [2.6, 7.6], "rev-vdW-DF2": [7.9, 9.6], "optB88-vdW": [3.2, 6.1, 8.0], "HSE06-D3(BJ)": [1.9, 5.0, 7.1], "ωB97M-V": [2.0, 5.1, 7.2]}}}}}, "comparison": {"about": "These are calculated steps on ideal slabs, and no forecast of whether or where a film grows, even where the methods agree. A rule that we built on such steps called 22 of 50 published cases of selective deposition rightly (44%), where always saying “no selectivity” gets 25. What follows comes from the same states as the rates above. The precursor's uptake is how often an empty site gains it for at least a second. Where the bound molecule stays that long, every collision is assumed to count, less any that a calculated saddle before that state turns back. Otherwise it's the collisions times the chance of its likeliest reaction that leaves its central atom there. It has a range where a product can fall back or carry that atom off, or where the whole molecule, if it ignored its neighbours, would fill most sites but leaves within a second, as the further step that uses that state up takes a second or no time. Where r²SCAN+rVV10 has a by-product leave within that second, its calculated exit is the further step, and gives no range. By our own criterion the inhibitor stays where a lone molecule takes the layer's form within 100 s at 100 Pa, and then can't return to the gas within a second. A form that loses an H to a metal, or an acidic one to a bare metallic nitride's N or a metal's adsorbed O (whose hop to the metal is assumed), stays instead unless it's over 0.2 eV uphill in free energy, with that H adsorbed or gone as H₂ at 0.1 Pa, and always where we lack the H's energy. The layer is then taken to be complete, unless heat removes one of its molecules, or takes one over the top of a scission on a metal (other than a β hydrogen's), within a second, which may only thin it, and the precursor then has no rate. Nor has it where a form that wouldn't last crosses such a top, or loses one of two fragments other than H, sooner than it returns to the gas. Otherwise, where no form stays the surface is taken to be clean, though a few molecules may still break there, and where only another form does, whose layer wasn't calculated, the precursor has no rate. A layer is full by our own cut-off on what a further molecule gains, and a missing molecule's site is as it was before the inhibitor came. Further bonds, cross-links and reactions of a molecule's leftover ligands are left out, and only a few sorts of loss were searched. A form that has given off a by-product is assumed not to return, though on a hydroxylated oxide it might, by taking a neighbouring OH's proton.", "the_inhibitor's_fate": {"Ru(0001)": {"r²SCAN+rVV10": ["thins or decomposes", "thins or decomposes", "thins or decomposes"], "rev-vdW-DF2": ["thins or decomposes", "thins or decomposes", "thins or decomposes"]}, "HfO₂": {"note": "These leave out its decomposition, which has no calculated rate.", "r²SCAN+rVV10": ["stays", "stays", "stays"], "rev-vdW-DF2": ["stays", "stays", "stays"], "optB88-vdW": ["stays", "stays", "stays"], "HSE06-D3(BJ)": ["stays", "stays", "stays"], "ωB97M-V": ["stays", "stays", "stays"]}}, "log10_of_the_precursor's_uptake_on_Ru(0001)_over_that_on_HfO₂": {"without the inhibitor": {"r²SCAN+rVV10": [0.0, 0.0, 0.0], "rev-vdW-DF2": [0.0, 0.0, 0.0], "optB88-vdW": [0.0, 0.0, 0.0], "spread": [0.0, 0.0, 0.0]}}, "at_250_C": {"without the inhibitor": "By r²SCAN+rVV10, on Ru(0001) the precursor binds by 2.9 eV and stays, and is assumed to be taken up at every collision, which is an upper limit, as any barrier on its way in is left out. On HfO₂ the precursor binds by 2.8 eV and stays, and is assumed to be taken up at every collision, which is an upper limit, as any barrier on its way in is left out. Its calculated uptake is within tenfold on the two by all 3 methods. It's over 1 s⁻¹ on both by all 3 methods."}}}